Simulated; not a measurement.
{"formula": "MnIrZnGa", "space_group": "F-43m", "property": "Bader charges", "method": {"name": "r²SCAN, with Bader's analysis of the density", "program": "our DFT code", "known_error": "In our tests on over 100 crystals, our DFT code's and VASP's mean charges of an element differed by 0.01 e in the median, and by about 0.3 e at most, in perchlorates, where our DFT code's match a calculation with all the electrons."}, "notes": ["A Bader charge is not an oxidation state: in a salt it's usually smaller, and in an alloy it also counts how the atoms share the space.", "Our own script averages the atoms' charges, and gives any maximum of the density on a bond between two like atoms of a non-metal or metalloid to those atoms.", "Electrons between the atoms, as in an electride, count as an atom's unless the density has a maximum there.", "The values leave out spin–orbit coupling.", "The remaining notes are on the crystal's structure and ground state.", "r²SCAN can give a metal moments that are too large, or that the real one lacks, and can choose the wrong order."], "structure": {"cell": {"a": 6.052}, "sites": [["Mn", "4a", 0, 0, 0], ["Ir", "4b", 0.5, 0.5, 0.5], ["Zn", "4c", 0.25, 0.25, 0.25], ["Ga", "4d", 0.75, 0.75, 0.75]], "relaxed_in": "r²SCAN", "starting_structure": "a calculated one from the Open Quantum Materials Database"}, "values": {"mean_charges_e": {"Mn": 0.73, "Ir": -1.4, "Zn": 0.31, "Ga": 0.36}, "mean_basin_volumes_Å3": {"Mn": 11.1, "Ir": 20.8, "Zn": 11.3, "Ga": 12.3}}, "ground_state": {"method": "r²SCAN", "program": "our DFT code", "energy_above_hull_meV_per_atom": 24, "magnetic_order": "ferromagnetic"}, "run_times": {"this_property": ["Our DFT code, r²SCAN single point with Bader charges (4 atoms, 16×16×16 k-mesh, spin-polarised): 97 s on 4 vCPUs (Intel Xeon)."]}}